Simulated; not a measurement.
{"formula": "RbK2Gd(PO4)2", "space_group": "P-3m1", "property": "Bader charges", "method": {"name": "r²SCAN, with Bader's analysis of the density", "program": "our DFT code", "known_error": "In our tests on over 100 crystals, our DFT code's and VASP's mean charges of an element differed by 0.01 e in the median, and by about 0.3 e at most, in perchlorates, where our DFT code's match a calculation with all the electrons."}, "notes": ["A Bader charge is not an oxidation state: in a salt it's usually smaller, and in an alloy it also counts how the atoms share the space.", "Our own script averages the atoms' charges, and gives any maximum of the density on a bond between two like atoms of a non-metal or metalloid to those atoms.", "The remaining notes are on the crystal's structure and ground state.", "The gap in r²SCAN is typically 20 to 30% too narrow, by our tests.", "r²SCAN can choose the wrong magnetic order, or give one to a crystal that really has none."], "caution": "The crystal's structure or ground state is in some doubt; see the notes after the results.", "values": {"mean_charges_e": {"Rb": 0.89, "K": 0.87, "Gd": 2.26, "P": 3.86, "O": -1.58}, "mean_basin_volumes_Å3": {"Rb": 26.1, "K": 18.8, "Gd": 14.4, "P": 2.8, "O": 16.8}}, "structure": {"cell": {"a": 5.707, "c": 7.738}, "sites": [["Rb", "1a", 0, 0, 0], ["K", "2d", "1/3", "2/3", 0.2715], ["Gd", "1b", 0, 0, 0.5], ["P", "2d", "1/3", "2/3", 0.7452], ["O", "2d", "1/3", "2/3", 0.9397], ["O", "6i", 0.1866, 0.8134, 0.6722]], "relaxed_in": "r²SCAN", "starting_structure": "a calculated one from the Open Quantum Materials Database"}, "ground_state": {"method": "r²SCAN", "program": "our DFT code", "energy_above_hull_meV_per_atom": 11, "magnetic_order": "ferromagnetic", "kind_of_order_is_decided_in_this_method": false}, "notes_on_the_results": {"notes": ["The remaining notes are on the crystal's structure and ground state.", "The magnetic order is undecided, since the lowest states are too close to rank with confidence."]}, "run_times": {"this_property": ["Our DFT code, r²SCAN single point with Bader charges (14 atoms, 240 k-points, spin-polarised): 32 s on 16 vCPUs (Intel Xeon)."]}}